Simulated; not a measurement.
{"formula": "Ni2PtCu3", "space_group": "R-3m", "property": "relaxed structure and formation energy", "method": {"name": "r²SCAN", "program": "dft", "known_error": "On magnetic metals in our tests, it missed measured formation enthalpies by 0.08 eV per atom and volumes by 2% on average. Its competing phases and elements may have used any of our builds. Put on one zero, their energies agreed within 0.13 meV per atom in nine of ten, but about one magnetic run in fifty ended in another state."}, "notes": ["A learned potential took the relaxation's first steps, and DFT finished it. No distortion of lower symmetry was looked for, except any that an order of spins or orbitals brings, so the crystal may be unstable against one.", "The values with spin–orbit coupling rest on a further run, with no atom moved and the spins started along c. All the others leave it out.", "The hull is built from a list of measured and predicted phases of these elements, in the same method. Most of those were relaxed by a learned potential and then loosely by DFT, which in a few left the potential's cell as it was.", "In our tests the cohesive energies of 22 transition metals missed by 0.4 eV per atom on average, and a compound carries its elements' errors in proportion.", "The states at the Fermi level are averaged over about 0.1 eV.", "A label such as Ni1 counts that element's sites, in the structure's order.", "The formation energy is relative to ferromagnetic fcc Ni, fcc Pt and fcc Cu.", "Our list of phases has no other structure of this formula, so none was compared.", "r²SCAN can give a metal moments that are too large, or that the real one lacks, and can choose the wrong order."], "caution": "Some of these results are doubtful; see the notes after them.", "values": {"formation_energy_eV_per_atom": -0.043, "energy_above_hull_meV_per_atom": 64, "cohesive_energy_eV_per_atom": 4.49, "band_gap_eV": 0.0, "states_at_fermi_level_per_eV_per_atom": 0.69, "unenhanced_sommerfeld_coefficient_mJ_per_K2_per_mol_of_atoms": 1.62, "density_g_per_cm3": 11.7, "volume_Å3_per_atom": 11.9, "magnetic_order": "ferromagnetic", "kind_of_order_is_decided_in_this_method": false, "net_moment_μB_per_formula_unit": 1.25, "formation_energy_with_spin_orbit_eV_per_atom": -0.038, "band_gap_with_spin_orbit_eV": 0.0, "states_at_fermi_level_with_spin_orbit_per_eV_per_atom": 0.71, "dimensions_of_bonding": 3, "is_polar": false, "nearest_neighbours_Å": {"Ni–Cu": 2.53, "Ni–Pt": 2.55}, "neighbours": {"Ni1": "6 Cu at 2.54 Å and 6 Ni at 2.56 Å [cuboctahedron]", "Ni2": "4 Cu at 2.53 Å, 2 Pt at 2.55 Å and 6 Ni at 2.56 Å [cuboctahedron]", "Pt": "3 Ni at 2.55 Å and 9 Cu (6 at 2.56 and 3 at 2.63 Å) [anticuboctahedron]", "Cu": "3 Ni (2 at 2.53 and 1 at 2.54 Å), 6 Cu (2 at 2.54, 2 at 2.57 and 2 at 2.63 Å) and 3 Pt (2 at 2.56 and 1 at 2.63 Å) [anticuboctahedron]"}, "shortest_distances_of_other_pairs_Å": {"Pt–Pt": 3.66}, "lowest_mixture_of_other_formulas": [{"formula": "PtCu3", "space_group": "P4/mmm", "share_of_atoms": 0.667, "formation_energy_eV_per_atom": -0.16, "structure_is_by_analogy": true}, {"formula": "Ni", "share_of_atoms": 0.333}], "energy_above_that_mixture_meV_per_atom": 64}, "structure": {"cell": {"a": 5.115, "c": 18.914}, "sites": [["Ni", "3a", 0, 0, 0], ["Ni", "9e", 0.5, 0, 0], ["Pt", "6c", 0, 0, 0.2237], ["Cu", "18h", 0.1658, 0.8342, 0.5578]], "relaxed_in": "r²SCAN", "before_relaxation": {"source": "a calculated one from the Alexandria database", "space_group": "R-3m", "cell": {"a": 5.174, "c": 19.1}, "sites": [["Ni", "3a", 0, 0, 0], ["Ni", "9e", 0.5, 0, 0], ["Pt", "6c", 0, 0, 0.2236], ["Cu", "18h", 0.1659, 0.8341, 0.5578]]}}, "notes_on_the_results": {"notes": ["The magnetic order is undecided, since the lowest states are too close to rank with confidence."]}, "run_times": {"relaxation_and_ground_state": ["The learned potential PET-OMat, first guess at the structure, which DFT may not use (12 atoms): 10 s on 4 vCPUs (Intel Xeon).", "r²SCAN single point, 5 runs (12 atoms): from 15 s (108 k-points, spin-polarised) to 48 s (320 k-points, spin-polarised, light settings) on 4 vCPUs (Intel Xeon), summing to 2.1 min.", "r²SCAN single point, 8 runs (spin-polarised): from 18 s (12 atoms, 675 k-points) to 2.1 min (24 atoms, 200 k-points, light settings) on 16 vCPUs, summing to 7.3 min.", "r²SCAN relaxation, 2 runs (12 atoms, spin-polarised): 9 s (320 k-points, 5 steps) and 16 s (675 k-points, 4 steps) on 16 vCPUs (AMD EPYC).", "r²SCAN single point, 2 runs (spin-polarised, light settings): 2.9 min (24 atoms, 160 k-points) and 5.4 min (12 atoms, 320 k-points) on 16 vCPUs (AMD EPYC).", "r²SCAN single point (24 atoms, 200 k-points, spin-polarised, light settings): 2.7 min on 32 vCPUs (AMD EPYC).", "r²SCAN single point with band energies (12 atoms, 784 k-points, bands at 165 k-points, spin-polarised): 26 s on 16 vCPUs (AMD EPYC).", "r²SCAN single point with density of states (12 atoms, 196 k-points, 1,568-point k-mesh for the density of states, spin-polarised): 16 s on 16 vCPUs (AMD EPYC).", "r²SCAN+SOC single point with density of states (12 atoms, 196 k-points, 1,568-point k-mesh for the density of states): 51 s on 16 vCPUs (AMD EPYC).", "Together these used 6.3 vCPU-hours."]}}